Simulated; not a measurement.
{"formula": "ZrZnGa", "space_group": "P-6m2", "property": "orbital make-up of the electronic states", "method": {"name": "r²SCAN, with Löwdin's projections of the states", "program": "our DFT code", "known_error": "In our tests on 61 crystals, our DFT code and VASP agreed within 0.05 eV on a centre and 1 point on a share nine times in ten, but another choice of orbitals often changes a share by 10 to 60% of itself, and typically moves a centre by 0.1 eV, or by 0.3 for an early metal's d and 0.7 for a metal's p."}, "notes": ["Our DFT code projects the states on free atoms' orbitals, made orthogonal by Löwdin's method, and our own script averages over energy, so counts and shares are approximate.", "A shell's centre is the mean energy of the middle 80% of its filled states, over all its element's atoms, and its marks are the means around their 10% and 90% points. Its count includes its share of the bonds, so a formally empty shell has one too.", "In our tests against measurement (in arXiv:1505.05245 and arXiv:2007.11150), r²SCAN put the d states of Zn and Cd 1.6 to 3.2 eV too high.", "Energies are from the Fermi level, and states are counted down to −17 eV. A shell may have gaps between its marks, so its centre is a mean and needn't be a level. Weight in a distant band can pull a mark far out, and the centre too.", "Densities of states are of both spins, and are converged to about 5%, except beside narrow peaks and in dips. Those at the Fermi level are averaged over about 0.1 eV, so beside a steep edge they take in its tail.", "The rest of the states lies in shells that aren't named, such as most elements' outer s, or in no orbital, as between the atoms. Most metals' empty p shells aren't projected on, so their neighbours' counts and shares take in part of that weight."], "caution": "The crystal's structure or ground state is in some doubt; see the notes after the results.", "values": {"filled_shells": {"Zr 4d": {"electrons_per_atom": 3.4, "centre_eV": -2.07, "lower_mark_eV": -6.2, "upper_mark_eV": -0.4}, "Zn 3d": {"electrons_per_atom": 9.9, "centre_eV": -7.69, "lower_mark_eV": -8.0, "upper_mark_eV": -7.3}, "Ga 4s": {"electrons_per_atom": 1.2, "centre_eV": -7.27, "lower_mark_eV": -9.2, "upper_mark_eV": -3.6}, "Ga 4p": {"electrons_per_atom": 2.8, "centre_eV": -3.07, "lower_mark_eV": -6.9, "upper_mark_eV": -1.2}}, "states_at_the_fermi_level_per_eV_per_atom": 0.36, "mean_states_per_eV_per_atom_in_ranges_from_the_fermi_level": {"−1.5 to 0 eV": 0.52, "−0.3 to 0 eV": 0.36, "0 to 0.3 eV": 0.32, "0 to 1.5 eV": 0.39}, "shares_at_the_fermi_level_percent": {"Zr 4d": 76, "Ga 4p": 12, "Zn 3d": 2, "Ga 4s": 1, "the rest": 10}, "states_at_the_fermi_level_per_eV_per_atom_of_its_element": {"Zr 4d": 0.82, "Zn 3d": 0.018, "Ga 4s": 0.009, "Ga 4p": 0.13}}, "structure": {"cell": {"a": 4.254, "c": 3.266}, "sites": [["Zr", "1a", 0, 0, 0], ["Zn", "1d", "1/3", "2/3", 0.5], ["Ga", "1f", "2/3", "1/3", 0.5]], "relaxed_in": "r²SCAN", "starting_structure": "a calculated one from the Alexandria database"}, "ground_state": {"method": "r²SCAN", "program": "our DFT code", "energy_above_hull_meV_per_atom": 11, "magnetic_order": "none"}, "notes_on_the_results": {"notes": ["Within 1.5 eV of the Fermi level the density of states, per eV and atom and averaged over about 0.1 eV, is highest (0.83) at −1.05 eV. It stays above half of that from −2.78 to −0.48 eV, which reaches beyond those 1.5 eV. Within 1.5 eV of the Fermi level it is lowest (0.25) at +0.45 eV.", "The remaining notes are on the crystal's structure and ground state.", "The crystal lies 11 meV per atom above another structure of this formula, one built by analogy with a form of NpZnGa, in space group Pnma."]}, "run_times": {"this_property": ["Our DFT code, r²SCAN single point with density of states (3 atoms, 1,100 k-points, 6,480-point k-mesh for the density of states): 26 s on 4 vCPUs (AMD EPYC)."]}}